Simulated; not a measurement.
{"formula": "Rb2Ag2SrBr6", "space_group": "C2/m", "property": "spin–orbit splittings at the band edges", "method": {"name": "r²SCAN with spin–orbit coupling", "program": "dft", "known_error": "In our tests on 11 semiconductors with no atom heavier than tellurium, r²SCAN's split-off energies were typically 5% under the measured ones (in Carrier and Wei, arXiv:cond-mat/0403409), while its gaps are usually too narrow, and its spin splittings have had only one test against measurement (Sakano et al., arXiv:1205.3005)."}, "notes": ["The bands, and so the gap, were made self-consistent with spin–orbit coupling, with no atom moved.", "The crystal has an inversion, which with time reversal keeps every level twofold, so no band's spins are split.", "Coordinates of k are in the reciprocal axes of the conventional cell.", "The remaining notes are on the crystal's structure and ground state.", "r²SCAN+rVV10 puts Cu's and Ag's filled d levels too high, so such a compound's gap is typically 1 to 2 eV too narrow, and can close."], "structure": {"cell": {"a": 14.615, "b": 7.857, "c": 7.72, "beta": 118.89}, "sites": [["Rb", "4i", 0.2434, 0, 0.6923], ["Ag", "4i", 0.4295, 0, 0.2965], ["Sr", "2a", 0, 0, 0], ["Br", "4i", 0.2291, 0, 0.1177], ["Br", "8j", 0.064, 0.2567, 0.3277]], "relaxed_in": "r²SCAN+rVV10", "starting_structure": "a calculated one from the Alexandria database"}, "values": {"r²SCAN_gap_without_the_coupling_eV": 3.06, "r²SCAN_gap_with_the_coupling_eV": 3.05, "valence_top_at": "zone-boundary point k = (0, 0, 0.5)", "conduction_bottom_at": "Γ", "valence_spin_splitting_meV": 0, "valence_spin_splitting_coefficient_α_eV_Å": 0, "conduction_spin_splitting_meV": 0, "conduction_spin_splitting_coefficient_α_eV_Å": 0}, "ground_state": {"method": "r²SCAN+rVV10", "program": "dft", "energy_above_hull_meV_per_atom": 80, "magnetic_order": "none"}, "notes_on_the_results": {"notes": ["Without the coupling, neither edge is a threefold level that lies clear of the other bands, so no split-off energy is given."]}, "run_times": {"this_property": ["r²SCAN single point, 2 runs (11 atoms): 12 s (3×3×3 k-mesh) and 34 s (120 k-points) on 4 vCPUs (Intel Xeon).", "r²SCAN single point with band energies (11 atoms, 3×3×3 k-mesh, bands at 66 k-points): 10 s on 16 vCPUs (Intel Xeon).", "r²SCAN single point with band energies (11 atoms, 3×3×3 k-mesh, bands at 21 k-points): 17 s on 4 vCPUs (Intel Xeon).", "r²SCAN+SOC single point with band energies (11 atoms, 3×3×3 k-mesh, with a search for the band edges over many further k-points): 13 s on 16 vCPUs (Intel Xeon).", "Together these used 10 vCPU-minutes."]}}